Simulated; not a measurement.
{"formula": "InPaGe2O8", "space_group": "I-4m2", "property": "spin–orbit splittings at the band edges", "method": {"name": "r²SCAN with spin–orbit coupling", "program": "dft", "known_error": "In our tests on 11 semiconductors with no atom heavier than tellurium, r²SCAN's split-off energies were typically 5% under the measured ones (in Carrier and Wei, arXiv:cond-mat/0403409), while its gaps are usually too narrow, and its spin splittings have had only one test against measurement (Sakano et al., arXiv:1205.3005)."}, "notes": ["The bands, and so the gap, were made self-consistent with spin–orbit coupling, with no atom moved.", "Coordinates of k are in the reciprocal axes of the conventional cell.", "The remaining notes are on the crystal's structure and ground state.", "Few compounds of Pa have been made, so a missing competing phase is likelier than usual.", "Where empty 5f levels set the gap, that in r²SCAN can be far narrower than a hybrid functional's, and we haven't tested it against measurement.", "With spin–orbit coupling a gap in r²SCAN is usually too narrow, so it needn't be nearer the real one than the gap without."], "values": {"r²SCAN_gap_without_the_coupling_eV": 3.49, "r²SCAN_gap_with_the_coupling_eV": 3.31, "valence_top_at": "zone-boundary point k = (1, 0, 0)", "conduction_bottom_at": "near k = (0.17, 0, 0.75)", "valence_spin_splitting_meV": 0, "valence_spin_splitting_coefficient_α_eV_Å": "under 0.05", "conduction_spin_splitting_meV": 71}, "structure": {"cell": {"a": 6.887, "c": 6.442}, "sites": [["In", "2a", 0, 0, 0], ["Pa", "2c", 0, 0.5, 0.25], ["Ge", "2b", 0, 0, 0.5], ["Ge", "2d", 0, 0.5, 0.75], ["O", "8i", 0.1872, 0, 0.6821], ["O", "8i", 0.3133, 0, 0.0635]], "relaxed_in": "r²SCAN", "starting_structure": "a calculated one from the Alexandria database"}, "ground_state": {"method": "r²SCAN", "program": "dft", "energy_above_hull_meV_per_atom": 47, "magnetic_order": "none"}, "notes_on_the_results": {"notes": ["Without the coupling, neither edge is a threefold level that lies clear of the other bands, so no split-off energy is given.", "Spins at the valence edge: the band's two branches lie within 1 meV of each other. Near the zone-boundary point k = (1, 0, 0) they have no splitting that is linear in k, or one with a coefficient under 0.05 eV Å. The fit gives about 0.008, which is too small to be resolved here.", "Spins at the conduction edge: the band's two branches lie 71 meV apart. The edge is a valley away from the k-points at which time reversal makes them meet, so it has no linear coefficient. Of such points the band comes nearest to the edge at the zone-boundary point k = (1, 0, 0), 23 meV higher, near which its branches part by 2αk, with α of 0.29 eV Å across [0 0 1] and next to nothing along it."]}, "run_times": {"this_property": ["r²SCAN+SOC single point with band energies (12 atoms, 4×4×4 k-mesh, with a search for the band edges over many further k-points): 13 s on 16 vCPUs (AMD EPYC)."]}}